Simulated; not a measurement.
{"formula": "NaLaMgWO6", "space_group": "C2/m", "property": "orbital make-up of the electronic states", "method": {"name": "r²SCAN, with Löwdin's projections of the states", "program": "our DFT code", "known_error": "In our tests on 61 crystals, our DFT code and VASP agreed within 0.05 eV on a centre and 1 point on a share nine times in ten, but another choice of orbitals often changes a share by 10 to 60% of itself, and typically moves a centre by 0.1 eV, or by 0.3 for an early metal's d and 0.7 for a metal's p."}, "notes": ["Our DFT code projects the states on free atoms' orbitals, made orthogonal by Löwdin's method, and our own script averages over energy, so counts and shares are approximate.", "A shell's centre is the mean energy of the middle 80% of its filled states, over all its element's atoms, and its marks are the means around their 10% and 90% points. Its count includes its share of the bonds, so a formally empty shell has one too.", "What a shell has below the lowest energy that is counted, as in the 2s bands of N, O and F, is left out, so its count can be short.", "Energies are from the valence-band top, and states are counted down to −12 eV. A shell may have gaps between its marks, so its centre is a mean and needn't be a level. Weight in a distant band can pull a mark far out, and the centre too.", "The shares of the highest filled and the lowest empty state are means over any states that are degenerate with them. Those within 0.3 eV can differ, since a flatter band nearby can outweigh that state.", "The rest of the states lies in shells that aren't named, such as most elements' outer s, or in no orbital, as between the atoms. Most metals' empty p shells aren't projected on, so their neighbours' counts and shares take in part of that weight.", "The d shell of La is wide enough to take in part of the neighbours' states, so its weight in the filled states can be too high.", "The f shell of La is empty in the free atom, so its count is mixed in from other states, and its weight in the filled states depends much on the projection.", "r²SCAN puts the empty f levels of La too low, so their share of the lowest empty states can be too high.", "These states are calculated without spin–orbit coupling, which would split W 5d.", "The remaining notes are on the crystal's structure and ground state.", "In a wide-gap oxide of Ti, V, Nb, Ta, Mo or W, the gap in r²SCAN is typically 0 to 15% below the measured edge of absorption, by our tests."], "structure": {"cell": {"a": 7.768, "b": 7.857, "c": 7.874, "beta": 90.13}, "sites": [["Na", "4g", 0, 0.248, 0], ["La", "4h", 0, 0.2469, 0.5], ["Mg", "4i", 0.252, 0, 0.7547], ["W", "4i", 0.2486, 0, 0.2331], ["O", "4i", 0.0101, 0, 0.2062], ["O", "4i", 0.1969, 0, 0.4941], ["O", "4i", 0.3027, 0, 0.009], ["O", "4i", 0.4902, 0, 0.3083], ["O", "8j", 0.2517, 0.2406, 0.2671]], "relaxed_in": "r²SCAN", "starting_structure": "a measured one from the Crystallography Open Database"}, "values": {"filled_shells": {"La 5d": {"electrons_per_atom": 1.1, "centre_eV": -2.45, "lower_mark_eV": -4.6, "upper_mark_eV": -0.6}, "La 4f": {"electrons_per_atom": 0.2, "centre_eV": -1.41, "lower_mark_eV": -3.8, "upper_mark_eV": -0.3}, "W 5d": {"electrons_per_atom": 3.0, "centre_eV": -4.21, "lower_mark_eV": -4.9, "upper_mark_eV": -3.2}, "O 2p": {"electrons_per_atom": 5.0, "centre_eV": -2.11, "lower_mark_eV": -4.5, "upper_mark_eV": -0.4}}, "shares_within_0.3_eV_of_the_valence_band_top_percent": {"O 2p": 94, "La 5d": 2, "La 4f": 1, "the rest": 3}, "shares_within_0.3_eV_of_the_conduction_band_bottom_percent": {"W 5d": 62, "O 2p": 23, "La 5d": 7, "La 4f": 3, "the rest": 6}, "shares_of_the_highest_filled_state_percent": {"O 2p": 94, "La 5d": 2, "La 4f": 1, "the rest": 3}, "shares_of_the_lowest_empty_state_percent": {"W 5d": 63, "O 2p": 20, "La 5d": 7, "La 4f": 4, "the rest": 6}}, "ground_state": {"method": "r²SCAN", "program": "our DFT code", "energy_above_hull_meV_per_atom": 0, "magnetic_order": "none"}, "run_times": {"this_property": ["Our DFT code, r²SCAN single point with density of states (20 atoms, 100 k-points, 700-point k-mesh for the density of states): 42 s on 16 vCPUs (AMD EPYC)."]}}